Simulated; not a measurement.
{"formula": "MgRu2O8", "space_group": "P1", "property": "refractive index and optical absorption", "method": {"name": "r²SCAN+rVV10 by independent particles, moved to HSE06's gap, without excitons, local fields, phonons or spin–orbit coupling", "program": "dft", "known_error": "We have no test on magnets, and in our tests on 54 other crystals with direct gaps over 1.2 eV, it missed the refractive index measured below the gap by 3% on average."}, "notes": ["The onsets share the error of HSE06's gap. In our one test on a magnet of a 4d or 5d metal HSE06's gap was about 2 eV wider than the measured one, and in 44 magnetic insulators of 3d metals it missed by 0.7 eV on average.", "Coordinates of k are in the reciprocal axes of the conventional cell.", "The remaining notes are on the crystal's structure and ground state.", "Without a U, the gap in r²SCAN+rVV10 of a compound with moments on an open d shell can be several times too narrow.", "r²SCAN+rVV10 can choose the wrong magnetic order, or give one to a crystal that really has none."], "caution": "Some of these results are doubtful; see the notes after them.", "values": {"refractive_index_at_long_wavelengths": 3.2, "electronic_permittivity": 10.2, "refractive_index_at_589_nm": 2.18, "refractive_index_at_589_nm_by_polarisation": {"at 37° from c": 1.92, "at 57° from c": 2.21, "at 30° from b": 2.37}, "birefringence_at_long_wavelengths": 1.57, "birefringence_at_589_nm": 0.454, "abbe_number": null, "onset_of_direct_absorption_at_1_per_μm_eV": 0.63, "onset_above_band_gap_eV": 0.04, "onset_of_direct_absorption_at_10_per_μm_eV": 0.65, "direct_absorption_at_589_nm_per_μm": 0, "efficiency_of_an_ideal_solar_cell_0.5_μm_thick_by_direct_absorption_percent": 8.5}, "structure": {"cell": {"a": 5.471, "b": 5.574, "c": 6.873, "alpha": 70.9, "beta": 72.42, "gamma": 67.31}, "sites": [["Mg", "1a", 0, 0, 0], ["Ru", "1a", 0.3112, 0.2655, 0.4913], ["Ru", "1a", 0.6865, 0.6615, 0.0789], ["O", "1a", 0.0498, 0.2632, 0.7068], ["O", "1a", 0.2395, 0.1875, 0.3024], ["O", "1a", 0.3554, 0.5736, 0.4053], ["O", "1a", 0.3842, 0.8596, -0.0062], ["O", "1a", 0.5913, 1.0347, 0.5695], ["O", "1a", 0.7882, 0.7722, 0.2443], ["O", "1a", 0.773, 0.314, 0.1177], ["O", "1a", 0.9264, 0.7649, 0.8604]], "relaxed_in": "r²SCAN+rVV10", "starting_structure": "a calculated one from the Materials Project"}, "ground_state": {"method": "r²SCAN+rVV10", "program": "dft", "energy_above_hull_meV_per_atom": 245, "magnetic_order": "ferromagnetic", "kind_of_order_is_decided_in_this_method": false}, "notes_on_the_results": {"notes": ["Every transition is moved up by 0.44 eV, which makes the least direct gap 0.63 eV, as in HSE06. The band gap in HSE06 is 0.58 eV, and without phonons nothing is absorbed between the two.", "The transition across r²SCAN+rVV10's least direct gap, at the zone-boundary point k = (0.5, 0, 0), is weak: its Kane energy 2|p|²/m is 0.04 eV, as a mean over polarisations. No transition at that point up to 3.0 eV higher has a mean Kane energy of 1 eV. But absorption is strong just above that gap, so the transition across the least direct gap doesn't describe the edge.", "Up to 8 eV, the mean ε₂, smoothed, has peaks of 17 at 0.7 eV, 6.2 at 3.8 eV, 4.9 at 6.4 eV and 4.3 at 7.8 eV.", "The mean index rises by 0.5975 from 656 to 486 nm, for an Abbe number of 2.0, which doesn't count, since the crystal absorbs at or near those wavelengths.", "Sunlight (AM1.5G) offers 63.0 mA/cm² above the band gap of 0.58 eV, of which a film 500 nm thick on a mirror, with no reflection at its front, absorbs 30.8. With only the radiative loss of a perfect absorber with that gap, a film's efficiency would be 8.5%. That is as uncertain as the absorption near the edge.", "The shift exceeds the gap that it corrects, so the strength of the absorption near the edge is uncertain. Where that absorption is strong, the index is uncertain too, even at long wavelengths. In a magnet one shift for all transitions is crude, and those within an ion's own shell, which colour many such crystals, are missing.", "HSE06 can hold up moments and open a false gap in a compound of a 4d or 5d metal that is really a metal, as many ruthenates and molybdates are.", "The remaining notes are on the crystal's structure and ground state.", "The crystal's relaxation moved far from the starting structure.", "The crystal's strongest bonds, judged by their lengths, formed layers before its relaxation, and now form a three-dimensional network.", "Started from a learned potential's guess instead, DFT relaxes the crystal into another form, with space group P1 and 13.56 Å³ per atom, which is 43 meV per atom lower.", "Another structure of this formula, one from the Materials Project in space group C2/m, lies 84 meV per atom below the crystal.", "The ground state leaves out spin–orbit coupling, which is strong on Ru, and can change or remove the moments, and with them the order and any gap."]}, "run_times": {"this_property": ["HSE06 single point with band energies, 2 runs (11 atoms, 48 k-points, spin-polarised): 49 s (bands at 6 k-points) and 63 s (bands at 7 k-points) on 16 vCPUs (AMD EPYC).", "PBEsol+U single point, 4 runs (11 atoms, 18 k-points, spin-polarised): 6 to 9 s each on 4 vCPUs (AMD EPYC), summing to 31 s.", "PBEsol+U search for the lowest filling of the orbitals (11 atoms, 18 k-points, spin-polarised, light settings): 56 s on 4 vCPUs (AMD EPYC).", "HSE06 single point with band energies (11 atoms, 48 k-points, bands at 6 k-points, spin-polarised): 2.8 min on 16 vCPUs (AMD EPYC).", "r²SCAN+rVV10 single point with independent-particle optics, 2 runs (11 atoms, 224 k-points, spin-polarised): 53 s (1 k-point for the optics, 24 empty bands) and 6.1 min (47 empty bands) on 16 vCPUs (AMD EPYC).", "Together these used 3.2 vCPU-hours."]}}